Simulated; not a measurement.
{"formula": "BaLa2(TeO6)(O2)", "space_group": "P-1", "property": "phonon spectrum", "method": {"name": "harmonic phonons by finite displacements in r²SCAN", "program": "The DFT code for the forces and phonopy 4.13 for the interpolation, with our own scripts for the force constants and sums", "known_error": "In our tests of r²SCAN on insulators without moments, the highest optical frequency at Γ, without any longitudinal shift, was typically 1.3% from the measured one (91 crystals) and the entropy at 298 K 1.2% (62), with nine in ten within about 6 and 4%, but one soft polar mode was 30% too low."}, "notes": ["The force constants are from frozen waves at 8 distinct wavevectors, on a superlattice that is at least 11 Å across.", "The LO–TO splitting is from Born charges and ε∞ found by perturbation theory with r²SCAN.", "The sums over the modes are given whether or not the crystal survives to each temperature, and leave out anharmonicity and thermal expansion.", "An instability between the calculated wavevectors could be missed, as could a weak one to a uniform strain.", "The Debye temperature is that of a Debye spectrum with the same mean frequency, and can lie far from the usual one, which rests on the sound waves.", "The dispersion's lines are in the reciprocal axes of the conventional cell, and run from Γ up to the wave that doubles the primitive cell. A point with * is interpolated, which is least sure for the lowest branches, and can make a real mode imaginary. At ζ = 0 the longitudinal modes have their shift for that direction.", "Wavevectors q are in the reciprocal axes of the conventional cell.", "The values leave out spin–orbit coupling.", "The remaining notes are on the crystal's structure and ground state.", "The gap in r²SCAN is typically 20 to 30% too narrow, by our tests."], "values": {"has_imaginary_modes": false, "highest_frequency_cm-1": 912, "optical_frequencies_at_gamma_cm-1": [58, 76, 79, 110, 118, 121, 134, 153, 161, 175, 182, 185, 225, 226, 274, 284, 293, 319, 358, 359, 369, 379, 415, 427, 441, 480, 545, 581, 585, 603, 636, 691, 912], "frequencies_at_zone_boundary_cm-1": {"q = (0, 0, 1/2)": [37, 41, 50, 53, 76, 103, 109, 115, 119, 135, 143, 165, 174, 186, 188, 221, 232, 260, 291, 297, 352, 361, 371, 375, 395, 415, 424, 485, 488, 543, 582, 593, 604, 675, 690, 912], "q = (1/2, 1/2, 0)": [37, 48, 52, 77, 84, 94, 115, 116, 131, 136, 154, 164, 169, 175, 185, 221, 226, 268, 281, 298, 319, 335, 358, 375, 395, 415, 416, 488, 509, 555, 591, 607, 622, 651, 691, 912], "q = (0, 1/2, 1/2)": [38, 53, 68, 77, 90, 91, 98, 120, 132, 137, 143, 159, 165, 182, 193, 214, 255, 260, 282, 288, 330, 349, 358, 376, 378, 416, 458, 465, 498, 557, 590, 606, 626, 660, 695, 912], "q = (1/2, 1/2, 1/2)": [40, 55, 73, 78, 90, 93, 111, 117, 118, 140, 149, 154, 167, 185, 200, 211, 233, 256, 283, 303, 325, 340, 359, 373, 396, 408, 430, 479, 508, 559, 594, 612, 618, 649, 691, 912], "q = (0, 1/2, 0)": [40, 68, 75, 79, 87, 93, 109, 110, 120, 132, 140, 155, 159, 184, 193, 214, 264, 275, 279, 287, 340, 350, 360, 374, 382, 417, 427, 478, 498, 556, 583, 602, 623, 672, 696, 912], "q = (1/2, 0, 1/2)": [43, 60, 73, 84, 96, 98, 110, 112, 124, 124, 140, 168, 170, 175, 192, 205, 254, 256, 290, 293, 319, 332, 358, 378, 394, 430, 457, 483, 495, 555, 569, 582, 636, 673, 691, 912], "q = (1/2, 0, 0)": [49, 64, 66, 77, 92, 94, 104, 110, 124, 133, 148, 149, 153, 190, 202, 204, 262, 269, 287, 290, 319, 335, 358, 379, 394, 420, 465, 474, 490, 563, 570, 580, 624, 685, 691, 912]}, "dispersion_cm-1": {"(ζ, 0, 0)": {"ζ = 0": [0, 0, 0, 59, 79, 80, 113, 118, 121, 134, 154, 161, 176, 182, 199, 225, 245, 274, 291, 300, 320, 358, 359, 379, 415, 418, 435, 480, 482, 545, 581, 589, 620, 682, 691, 912], "ζ = 1/4*": [32, 40, 59, 71, 79, 95, 108, 113, 119, 128, 143, 156, 178, 184, 201, 215, 254, 270, 291, 294, 320, 348, 360, 380, 394, 420, 456, 472, 490, 553, 575, 586, 622, 684, 691, 912], "ζ = 1/2": [49, 64, 66, 77, 92, 94, 104, 110, 124, 133, 148, 149, 153, 190, 202, 204, 262, 269, 287, 290, 319, 335, 358, 379, 394, 420, 465, 474, 490, 563, 570, 580, 624, 685, 691, 912]}, "(0, ζ, 0)": {"ζ = 0": [0, 0, 0, 59, 79, 79, 111, 119, 121, 134, 153, 161, 182, 182, 193, 225, 249, 274, 288, 293, 326, 358, 364, 379, 391, 415, 436, 480, 482, 545, 581, 585, 635, 684, 691, 912], "ζ = 1/4*": [33, 42, 63, 72, 77, 94, 105, 111, 123, 129, 142, 158, 176, 184, 191, 220, 256, 274, 285, 290, 331, 356, 365, 377, 382, 416, 431, 474, 496, 552, 582, 588, 632, 678, 695, 912], "ζ = 1/2": [40, 68, 75, 79, 87, 93, 109, 110, 120, 132, 140, 155, 159, 184, 193, 214, 264, 275, 279, 287, 340, 350, 360, 374, 382, 417, 427, 478, 498, 556, 583, 602, 623, 672, 696, 912]}, "(0, 0, ζ)": {"ζ = 0": [0, 0, 0, 59, 78, 79, 111, 118, 121, 134, 161, 174, 176, 182, 188, 225, 226, 274, 285, 298, 344, 358, 369, 379, 387, 415, 439, 480, 493, 545, 581, 591, 603, 675, 691, 912], "ζ = 1/4*": [20, 30, 55, 59, 65, 83, 107, 116, 127, 134, 157, 164, 176, 186, 188, 223, 229, 266, 289, 297, 348, 359, 370, 377, 391, 414, 433, 482, 491, 544, 581, 592, 604, 675, 690, 912], "ζ = 1/2": [37, 41, 50, 53, 76, 103, 109, 115, 119, 135, 143, 165, 174, 186, 188, 221, 232, 260, 291, 297, 352, 361, 371, 375, 395, 415, 424, 485, 488, 543, 582, 593, 604, 675, 690, 912]}}, "density_of_states": {"bin_width_cm-1": 50, "percent_of_modes": [4, 12, 15, 10, 5, 9, 5, 9, 5, 5, 2, 7, 4, 5, 0, 0, 0, 0, 3]}, "mean_frequency_cm-1": 314, "mean_frequency_by_element_cm-1": {"Ba": 90, "La": 143, "Te": 254, "O": 392}, "debye_temperature_of_the_mean_frequency_K": 602, "widest_gap_cm-1": 215, "branch_groups": [{"branches": 20, "range_cm-1": [0, 303], "kinetic_energy_percent": {"O": 46, "La": 29, "Ba": 15}}, {"branches": 9, "range_cm-1": [317, 516], "kinetic_energy_percent": {"O": 91}}, {"branches": 6, "range_cm-1": [543, 697], "kinetic_energy_percent": {"O": 93}}, {"branches": 1, "range_cm-1": [912, 912], "kinetic_energy_percent": {"O": 100}}], "zero_point_energy_meV_per_atom": 58.4, "vibrational_free_energy_meV_per_atom": {"50 K": 58, "100 K": 55, "200 K": 42, "298 K": 20, "600 K": -82, "1000 K": -275}, "vibrational_entropy_J_per_K_mol_atoms": {"50 K": 2.9, "100 K": 8.0, "200 K": 17.2, "298 K": 24.5, "600 K": 39.9, "1000 K": 52.1}, "isochoric_heat_capacity_J_per_K_mol_atoms": {"50 K": 5.0, "100 K": 10.1, "200 K": 16.6, "298 K": 20.0, "600 K": 23.4, "1000 K": 24.3}, "isochoric_specific_heat_at_298_K_J_per_g_K": 0.357, "mean_on_site_force_constant_N_per_m": {"Ba": 88, "La": 211, "Te": 735, "O": 186}, "rms_displacement_along_one_axis_at_298_K_Å": {"Ba": 0.12, "La": 0.082, "Te": 0.075, "O": 0.124}, "rms_displacement_along_one_axis_at_0_K_Å": {"Ba": 0.042, "La": 0.033, "Te": 0.031, "O": 0.065}, "rms_displacement_by_axis_at_298_K_Å": {"Ba": {"a": 0.141, "b": 0.138, "c": 0.087}, "La": {"a": 0.089, "b": 0.077, "c": 0.08}, "Te": {"a": 0.076, "b": 0.075, "c": 0.072}, "O": {"a": 0.134, "b": 0.129, "c": 0.114}}}, "structure": {"cell": {"a": 5.724, "b": 5.876, "c": 7.22, "alpha": 74.22, "beta": 79.75, "gamma": 70.42}, "sites": [["Ba", "1a", 0, 0, 0], ["La", "2i", 0.4156, 0.3387, 0.3326], ["Te", "1b", 0, 0, 0.5], ["O", "2i", 0.1122, 0.1874, 0.2605], ["O", "2i", 0.2365, 0.0642, 0.6272], ["O", "2i", 0.2605, 0.7016, 0.4555], ["O", "2i", 0.4066, 0.6195, 0.008]], "relaxed_in": "r²SCAN", "starting_structure": "a calculated one from the Alexandria database"}, "ground_state": {"method": "r²SCAN", "program": "dft", "energy_above_hull_meV_per_atom": 118, "magnetic_order": "none"}, "notes_on_the_results": {"notes": ["The optical frequencies at Γ are without the shift of the longitudinal modes, which takes none above the highest.", "The zone's boundary is listed only where a wave doubles the cell. The softest mode there has 54% of its kinetic energy on O and 41% on Ba. O moves furthest."]}, "run_times": {"this_property": ["r²SCAN single point, 43 runs (12 atoms, 96 k-points): 12 to 37 s each on 4 vCPUs, summing to 16 min.", "r²SCAN single point, 135 runs (24 atoms, 48 k-points): 10 to 34 s each on 16 vCPUs, summing to 48 min.", "r²SCAN DFPT permittivity and Born charges with their ground state (12 atoms, 48 k-points, further k-points of its own for the field's response): 11 s on 16 vCPUs (AMD EPYC).", "phonopy, phonon spectrum and thermal properties from given force constants (12 atoms): 5 s on 4 vCPUs (AMD EPYC).", "phonopy, phonon density of states from given force constants (12 atoms): 2 s on 4 vCPUs (AMD EPYC).", "phonopy, phonon dispersion from given force constants (12 atoms): 1 s on 4 vCPUs (AMD EPYC).", "Together these used 14 vCPU-hours."]}}